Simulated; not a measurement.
{"formula": "Cs2YZn3F12", "space_group": "R-3m", "property": "relaxed structure and formation energy", "method": {"name": "r²SCAN", "program": "dft", "known_error": "On oxides and halides in our tests, it missed measured formation enthalpies by 0.07 eV per atom and volumes by 1% on average. Its competing phases and elements may have used any of our builds. Put on one zero, their energies agreed within 0.13 meV per atom in nine of ten, but about one magnetic run in fifty ended in another state."}, "notes": ["A learned potential took the relaxation's first steps, and DFT finished it. No distortion of lower symmetry was looked for, except any that an order of spins or orbitals brings, so the crystal may be unstable against one.", "The hull is built from a list of measured and predicted phases of these elements, in the same method. Most of those were relaxed by a learned potential and then loosely by DFT, which in a few left the potential's cell as it was.", "In our tests the cohesive energies of 22 transition metals missed by 0.4 eV per atom on average, and a compound carries its elements' errors in proportion.", "The states at the Fermi level are averaged over about 0.1 eV.", "A label such as F1 counts that element's sites, in the structure's order.", "The formation energy is relative to bcc Cs, hcp Y (ferromagnetic in r²SCAN, unlike the real metal; the moments lower that metal by about 40 meV per Y atom), hcp Zn and F₂ molecules.", "Our list of phases has no other structure of this formula, so none was compared."], "caution": "Some of these results are doubtful; see the notes after them.", "values": {"formation_energy_eV_per_atom": -2.996, "energy_above_hull_meV_per_atom": 20, "cohesive_energy_eV_per_atom": 4.13, "band_gap_eV": 0.0, "states_at_fermi_level_per_eV_per_atom": 0.19, "unenhanced_sommerfeld_coefficient_mJ_per_K2_per_mol_of_atoms": 0.46, "density_g_per_cm3": 4.35, "volume_Å3_per_atom": 16.53, "magnetic_order": "none", "dimensions_of_bonding": 3, "is_polar": false, "nearest_neighbours_Å": {"Zn–F": 1.94, "Y–F": 2.18, "Cs–F": 3.23}, "neighbours": {"Cs": "15 F at 3.23 to 3.69 Å [3 more F at 4.34 Å]", "Y": "6 F at 2.18 Å [YF₆ octahedron, angles 85 to 95°]", "Zn": "6 F (4 at 1.94 and 2 at 2.05 Å) [ZnF₆ octahedron, angles 86 to 94°]", "F1": "2 Zn at 1.94 Å (144° apart) and 2 Cs at 3.27 and 3.49 Å", "F2": "1 Zn at 2.05 Å, 1 Y at 2.18 Å and 3 Cs (1 at 3.23 and 2 at 3.69 Å)"}, "shortest_distances_of_other_pairs_Å": {"Zn–Zn": 3.68, "Y–Zn": 3.81}, "lowest_mixture_of_other_formulas": [{"formula": "CsZn2F6", "space_group": "Fd-3m", "share_of_atoms": 0.5, "formation_energy_eV_per_atom": -2.483, "structure_is_by_analogy": true}, {"formula": "CsY3F10", "space_group": "P6_3mc", "share_of_atoms": 0.259, "formation_energy_eV_per_atom": -4.297, "structure_is_by_analogy": true}, {"formula": "CsZnF3", "space_group": "R-3m", "share_of_atoms": 0.185, "formation_energy_eV_per_atom": -2.793, "structure_is_from": "our own calculations"}, {"formula": "ZnF2", "space_group": "P4_2/mnm", "share_of_atoms": 0.056, "formation_energy_eV_per_atom": -2.591, "structure_is_from": "the Materials Project"}], "energy_above_that_mixture_meV_per_atom": 20}, "structure": {"cell": {"a": 7.365, "c": 19}, "sites": [["Cs", "6c", 0, 0, 0.3872], ["Y", "3a", 0, 0, 0], ["Zn", "9d", 0.5, 0, 0.5], ["F", "18h", 0.1285, 0.8715, 0.1759], ["F", "18h", 0.1453, 0.8547, 0.9401]], "relaxed_in": "r²SCAN", "before_relaxation": {"source": "a calculated one from the Alexandria database", "space_group": "R-3m", "cell": {"a": 7.502, "c": 19.339}, "sites": [["Cs", "6c", 0, 0, 0.3853], ["Y", "3a", 0, 0, 0], ["Zn", "9d", 0.5, 0, 0.5], ["F", "18h", 0.1293, 0.8707, 0.1774], ["F", "18h", 0.1437, 0.8563, 0.94]]}}, "notes_on_the_results": {"notes": ["Through its 6 F, Y shares corners with 6 Zn. Through its 6 F, Zn shares corners with 2 Y and 4 Zn (Zn–F–Zn 144°). That count leaves out Cs.", "Weak moments appear on a coarse mesh of k-points, but the finest leaves only a net 0.22 μB in its cell of 18 atoms, which counts as a trace.", "Its Fermi level lies about 0.5 eV below a gap of about 5.6 eV, with 1 hole between them for every 18 atoms.", "By the formula's charges, its anions' p bands have holes, which r²SCAN tends to spread too far. A real crystal would probably trap those, on single anions or between two, and so have a gap."]}, "run_times": {"relaxation_and_ground_state": ["The learned potential PET-MAD, first guess at the structure, which DFT may not use (18 atoms): 20 s on 4 vCPUs (AMD EPYC).", "r²SCAN single point, 4 runs (18 atoms): from 14 s (98 k-points, light settings) to 28 s (98 k-points, spin-polarised, light settings) on 4 vCPUs (Intel Xeon), summing to 83 s.", "r²SCAN single point (18 atoms, 7×7×7 k-mesh, spin-polarised): 12 s on 16 vCPUs (AMD EPYC).", "r²SCAN relaxation (18 atoms, 5×5×5 k-mesh, spin-polarised, 5 steps): 10 s on 16 vCPUs (AMD EPYC).", "r²SCAN single point with band energies (18 atoms, 196 k-points, bands at 101 k-points): 16 s on 16 vCPUs (Intel Xeon).", "Together these used 17 vCPU-minutes."]}}